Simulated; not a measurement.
{"formula": "Cu5Au5Zn2", "space_group": "C2/m", "property": "Mössbauer parameters", "of": {"nucleus": "197Au"}, "method": {"name": "r²SCAN", "program": "dft", "known_error": "Those of linear gold(I) were 11 to 38% too small, and those of square-planar gold(III) up to 1.9 mm/s off, most of all where the measured one is near zero."}, "notes": ["Spin–orbit coupling is left out, which can move the gradients at and beside Au. In our tests it moved some heavy elements' by next to nothing, and Bi's in Bi₂Se₃ by over half.", "Where the asymmetry is near 1, the signs and Vzz's axis say little."], "caution": "Some of these results are doubtful; see the notes after them.", "structure": {"cell": {"a": 12.076, "b": 3.622, "c": 8.867, "beta": 116.85}, "sites": [["Cu", "2a", 0, 0, 0], ["Cu", "4i", 0.1754, 0, 0.5084], ["Cu", "4i", 0.2561, 0, 0.2631], ["Au", "2d", 0, 0.5, 0.5], ["Au", "4i", 0.3371, 0, 0.9952], ["Au", "4i", 0.4117, 0, 0.7405], ["Zn", "4i", 0.0903, 0, 0.7503]], "relaxed_in": "r²SCAN", "starting_structure": "a calculated one from the Alexandria database"}, "values": {"sites": {"Au1": {"isomer_shift_mm_per_s": null, "quadrupole_splitting_mm_per_s": 1.45, "Vzz_1e21_V_per_m2": 11.9, "asymmetry": 0.97}, "Au2": {"isomer_shift_mm_per_s": null, "quadrupole_splitting_mm_per_s": -0.8, "Vzz_1e21_V_per_m2": -7.51, "asymmetry": 0.23, "Vzz_axis": "at 45° to its shortest bond (to Cu)"}, "Au3": {"isomer_shift_mm_per_s": null, "quadrupole_splitting_mm_per_s": 1.23, "Vzz_1e21_V_per_m2": 11.2, "asymmetry": 0.49, "Vzz_axis": "along b"}}}, "ground_state": {"method": "r²SCAN", "program": "dft", "energy_above_hull_meV_per_atom": 14, "magnetic_order": "none"}, "notes_on_the_results": {"notes": ["The parameters are for atoms at rest. Velocities are for the γ ray of 77.3 keV. The splitting has the sign of eQVzz, for the ground level's tabulated quadrupole moment Q of +547 mb (Stone, IAEA, INDC(NDS)-0833, 2021). A site's number counts its element's sites in the structure's order.", "At Au1 the isomer shift comes out as +2.16 mm/s.", "At Au1 the asymmetry is so near 1 that the quadrupole splitting and Vzz have no sign.", "At Au2 the isomer shift comes out as +1.50 mm/s.", "At Au2, a coarser mesh of k-points changes the quadrupole splitting by 0.04 mm/s.", "At Au3 the isomer shift comes out as +1.76 mm/s.", "By Löwdin's projections in the DFT code, Au1's d orbitals hold 9.76 electrons, and dxy + dx²−y² − (dxz + dyz)/2 − dz² is +0.01, with z along the axis of Vzz; Au2's d orbitals hold 9.76 electrons, and dxy + dx²−y² − (dxz + dyz)/2 − dz² is +0.01, with z along the axis of Vzz; Au3's d orbitals hold 9.76 electrons, and dxy + dx²−y² − (dxz + dyz)/2 − dz² is −0.02, with z along the axis of Vzz. These counts move charge from anions to cations, so they compare only between sites with like neighbours, and to about 0.03 electron. A positive imbalance makes Vzz more positive, but uneven p orbitals, which aren't counted, often outweigh it.", "The isomer shift is against a source in Pt, from the density at the nucleus by a straight line that is fitted to the measured shifts of 12 sites. It misses those by nearly a fifth of their range, so the shift isn't given as a value."]}, "run_times": {"this_property": ["r²SCAN single point with electric field gradients (12 atoms, 1,152 k-points): 32 s on 16 vCPUs (Intel Xeon).", "r²SCAN single point with electric field gradients on a coarser k-mesh as a check (12 atoms, 525 k-points): 2.1 min on 4 vCPUs (Intel Xeon).", "r²SCAN single point (12 atoms, 525 k-points): 25 s on 16 vCPUs (AMD EPYC).", "Together these used 24 vCPU-minutes."]}}